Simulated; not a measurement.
{"formula": "La5Rh2Bi", "space_group": "I4/mcm", "property": "orbital make-up of the electronic states", "method": {"name": "r²SCAN, with Löwdin's projections of the states", "program": "our DFT code", "known_error": "In our tests on 61 crystals, our DFT code and VASP agreed within 0.05 eV on a centre and 1 point on a share nine times in ten, but another choice of orbitals often changes a share by 10 to 60% of itself, and typically moves a centre by 0.1 eV, or by 0.3 for an early metal's d and 0.7 for a metal's p."}, "notes": ["Our DFT code projects the states on free atoms' orbitals, made orthogonal by Löwdin's method, and our own script averages over energy, so counts and shares are approximate.", "A shell's centre is the mean energy of the middle 80% of its filled states, over all its element's atoms, and its marks are the means around their 10% and 90% points. Its count includes its share of the bonds, so a formally empty shell has one too.", "Energies are from the Fermi level, and states are counted down to −12 eV, or −17 for La 5d, Bi 6s and Bi 6p. A shell may have gaps between its marks, so its centre is a mean and needn't be a level. Weight in a distant band can pull a mark far out, and the centre too.", "Densities of states are of both spins, and are converged to about 5%, except beside narrow peaks and in dips. Those at the Fermi level are averaged over about 0.1 eV, so beside a steep edge they take in its tail.", "The rest of the states lies in shells that aren't named, such as most elements' outer s, or in no orbital, as between the atoms. Most metals' empty p shells aren't projected on, so their neighbours' counts and shares take in part of that weight.", "The d shell of La is wide enough to take in part of the neighbours' states, so its weight in the filled states and at the Fermi level can be too high.", "The f shell of La is empty in the free atom, so its count is mixed in from other states, and its weight in the filled states and at the Fermi level depends much on the projection.", "These states are calculated without spin–orbit coupling, which would split Bi 6p."], "caution": "The crystal's structure or ground state is in some doubt; see the notes after the results.", "structure": {"cell": {"a": 8.192, "c": 14.131}, "sites": [["La", "4c", 0, 0, 0], ["La", "16l", 0.1559, 0.6559, 0.1332], ["Rh", "8h", 0.3514, 0.8514, 0], ["Bi", "4a", 0, 0, 0.25]], "relaxed_in": "r²SCAN", "starting_structure": "a calculated one from the Alexandria database"}, "values": {"filled_shells": {"La 5d": {"electrons_per_atom": 2.1, "centre_eV": -1.9, "lower_mark_eV": -3.3, "upper_mark_eV": -0.2}, "La 4f": {"electrons_per_atom": 0.2, "centre_eV": -1.71, "lower_mark_eV": -3.0, "upper_mark_eV": -0.2}, "Rh 4d": {"electrons_per_atom": 8.3, "centre_eV": -2.53, "lower_mark_eV": -3.2, "upper_mark_eV": -1.9}, "Bi 6s": {"electrons_per_atom": 1.6, "centre_eV": -11.04, "lower_mark_eV": -11.1, "upper_mark_eV": -10.7}, "Bi 6p": {"electrons_per_atom": 3.6, "centre_eV": -2.64, "lower_mark_eV": -3.5, "upper_mark_eV": -1.5}}, "states_at_the_fermi_level_per_eV_per_atom": 0.74, "mean_states_per_eV_per_atom_in_ranges_from_the_fermi_level": {"−1.5 to 0 eV": 0.52, "−0.3 to 0 eV": 0.9, "0 to 0.3 eV": 0.86, "0 to 1.5 eV": 1.38}, "shares_at_the_fermi_level_percent": {"La 5d": 68, "Rh 4d": 7, "La 4f": 7, "Bi 6p": 2, "the rest": 15}, "states_at_the_fermi_level_per_eV_per_atom_of_its_element": {"La 5d": 0.81, "La 4f": 0.079, "Rh 4d": 0.22, "Bi 6s": 0.028, "Bi 6p": 0.14}}, "ground_state": {"method": "r²SCAN", "program": "our DFT code", "energy_above_hull_meV_per_atom": 40, "magnetic_order": "ferromagnetic", "kind_of_order_is_decided_in_this_method": false}, "notes_on_the_results": {"notes": ["Within 1.5 eV of the Fermi level the density of states, per eV and atom and averaged over about 0.1 eV, is highest (1.92) at +0.80 eV. Within 1.5 eV of the Fermi level it is lowest (0.047) at −1.20 eV.", "The remaining notes are on the crystal's structure and ground state.", "The magnetic order is undecided, since the lowest states are too close to rank with confidence. DFT often gives a metal weak moments that the real one lacks, so this one's may not be real."]}, "run_times": {"this_property": ["Our DFT code, r²SCAN single point with density of states, 2 runs (16 atoms, 10×10×10 k-mesh for the density of states, spin-polarised): 1.8 min (5×5×5 k-mesh) and 3.0 min (8×8×8 k-mesh) on 16 vCPUs (AMD EPYC)."]}}